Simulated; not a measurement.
{"formula": "K2CrPu3O12", "space_group": "Cm", "property": "magnetic ground state among collinear orders", "method": {"name": "r²SCAN+U (U = 1 eV on Cr and 1 eV on Pu)", "program": "dft", "known_error": "On oxides and halides with a U in our tests, it told rightly whether a magnet has a net moment or is an antiferromagnet in 158 of 184, missed measured ordered moments by 0.3 μB on average, and gave an order to 10 of 11 that really have none."}, "notes": ["The moments are spins alone, and a site's is that within a sphere whose radius is about 0.4 of its atom's shortest bond.", "A label such as Pu1 counts that element's sites, in the structure's order.", "The values with spin–orbit coupling rest on a further run, with no atom moved and the spins started along c. All the others leave it out. A small change in an actinide's spin doesn't show that the coupling matters little.", "The moments on plutonium are the spins alone, without the orbital moment, which opposes the spin and is usually as large or larger. The real moments on plutonium, and their order, may be quite different, or they may vanish.", "In our tests on oxides, the gap in r²SCAN with a U missed measured ones by 0.5 eV on average, and was about as often too wide as too narrow.", "With spin–orbit coupling a gap in r²SCAN+U is usually too narrow, so it needn't be nearer the real one than the gap without.", "With a U, an order of the d orbitals can distort a crystal far more than it really does."], "caution": "Some of these results are doubtful; see the notes after them.", "values": {"magnetic_order": "ferromagnetic", "kind_of_order_is_decided_in_this_method": true, "net_moment_μB_per_formula_unit": 8.0, "magnetisation_T": 0.3, "site_moments_μB": {"Cr": 2.24, "Pu1": 2.61, "Pu2": 1.41, "O8": -0.12, "O5": -0.13, "O3": -0.18, "O2": -0.17, "O6": -0.11, "O7": -0.12, "O4": -0.12, "O1": -0.12}, "with_spin_orbit": {"sizes_of_spin_moments_μB": {"Cr": 2.25, "Pu": {"from": 1.29, "to": 2.48}, "O": 0.11}, "net_spin_moment_μB_per_formula_unit": 7.82}, "without_it_on_the_same_k_points": {"sizes_of_spin_moments_μB": {"Cr": 2.24, "Pu": {"from": 1.41, "to": 2.61}, "O": 0.13}, "net_spin_moment_μB_per_formula_unit": 8.0}, "list_of_orders_from_another_structure_or_filling": [{"order": "parallel spins", "energy_meV_per_magnetic_atom": 0}, {"order": "spins opposed in none of the Cr–Pu pairs at 3.62 Å, 1/4 at 3.70 Å and 1/3 of the Pu–Pu pairs at 3.92 Å", "energy_meV_per_magnetic_atom": 9.1}, {"order": "spins opposed in half of the Cr–Pu pairs at 3.62 Å, none at 3.70 Å and 1/3 of the Pu–Pu pairs at 3.92 Å", "energy_meV_per_magnetic_atom": 15.1}, {"order": "spins opposed in none of the Cr–Pu pairs at 3.62 Å, all at 3.70 Å and 2/3 of the Pu–Pu pairs at 3.92 Å", "energy_meV_per_magnetic_atom": 32}, {"order": "Cr opposed to Pu (spins opposed in all of the Cr–Pu pairs at 3.62 Å, all at 3.70 Å and none of the Pu–Pu pairs at 3.92 Å)", "energy_meV_per_magnetic_atom": 45}]}, "structure": {"cell": {"a": 12.581, "b": 7.826, "c": 7.241, "beta": 120.08}, "sites": [["K", "2a", 0, 0, 0], ["K", "2a", 0.2566, 0, 0.7009], ["Cr", "2a", 0.5646, 0, 0.1897], ["Pu", "2a", 0.5659, 0, 0.6876], ["Pu", "4b", 0.3134, 0.2502, 0.1905], ["O", "2a", 0.2411, 0, 0.1256], ["O", "2a", 0.505, 0, 0.8794], ["O", "2a", 0.626, 0, 0.4973], ["O", "2a", 0.885, 0, 0.2386], ["O", "4b", 0.1794, 0.3172, 0.2373], ["O", "4b", 0.2098, 0.2971, 0.8861], ["O", "4b", 0.4163, 0.1966, 0.4903], ["O", "4b", 0.4428, 0.1775, 0.1304]], "relaxed_in": "r²SCAN+U (U = 1 eV on Cr and 1 eV on Pu)", "starting_structure": "a calculated one from the Alexandria database"}, "ground_state": {"method": "r²SCAN+U", "program": "dft", "energy_above_hull_meV_per_atom": 231}, "notes_on_the_results": {"notes": ["By their coarse meshes of k-points, the list's energies can be several meV off.", "The runs in the list of orders had another structure, spin state or filling of the orbitals than the ground state, so their energies don't measure the coupling of its spins.", "The crystal's relaxation began in space group R-3m with 18 atoms in the primitive cell, and didn't keep that symmetry.", "The pairs that O bridges at over 140° are Cr–O–Pu at 3.64 to 3.72 Å (140 to 143°).", "This is the lowest state found from 22 collinear starts. The list's distances and energies, per Cr or Pu atom, are from rougher runs with fewer k-points, on one structure from earlier in the search, far from the final one. With the two compared states relaxed and with the full k-points, the best other state lies 9.0 meV per Cr or Pu atom higher. The list leaves out further states, from +17.5 up.", "Parallel spins gain 27 meV per Cr or Pu atom by a distortion that changes the crystal's symmetry, to which an opposed order led, and the comparison allows for that. Much of that gain may come from another filling of the f orbitals, and not from the atoms' moves.", "The electrons with a U may settle in several states, and this is the lowest that a search found in this cell. The orbitals with a U have less symmetry than the starting structure, and the atoms were free to follow."]}}